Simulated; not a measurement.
{"formula": "MgCuP", "space_group": "P6_3mc", "property": "relaxed structure and formation energy", "method": {"name": "r²SCAN", "program": "dft", "known_error": "On compounds other than oxides and halides in our tests, it missed measured formation enthalpies by 0.06 eV per atom and volumes by 1.6% on average. Its competing phases and elements may have used any of our builds. Put on one zero, their energies agreed within 0.13 meV per atom in nine of ten, but about one magnetic run in fifty ended in another state."}, "notes": ["A learned potential took the relaxation's first steps, and DFT finished it. No distortion of lower symmetry was looked for, except any that an order of spins or orbitals brings, so the crystal may be unstable against one.", "The hull is built from a list of measured and predicted phases of these elements, in the same method. Most of those were relaxed by a learned potential and then loosely by DFT, which in a few left the potential's cell as it was.", "In our tests the cohesive energies of 22 transition metals missed by 0.4 eV per atom on average, and a compound carries its elements' errors in proportion.", "The formation energy is relative to hcp Mg, fcc Cu and black P (measured enthalpies usually start from red P or else from white P, which lies higher)."], "structure": {"cell": {"a": 3.955, "c": 6.577}, "sites": [["Mg", "2a", 0, 0, 0], ["Cu", "2b", "1/3", "2/3", 0.2012], ["P", "2b", "1/3", "2/3", 0.8003]], "relaxed_in": "r²SCAN", "before_relaxation": {"source": "a calculated one from the Open Quantum Materials Database", "space_group": "P6_3mc", "cell": {"a": 3.979, "c": 6.541}, "sites": [["Mg", "2a", 0, 0, 0], ["Cu", "2b", "1/3", "2/3", 0.2004], ["P", "2b", "1/3", "2/3", 0.8011]]}}, "values": {"formation_energy_eV_per_atom": -0.463, "energy_above_hull_meV_per_atom": 48, "cohesive_energy_eV_per_atom": 3.46, "band_gap_eV": 0.71, "gap_is_direct": false, "least_direct_gap_eV": 0.91, "density_g_per_cm3": 4.43, "volume_Å3_per_atom": 14.85, "magnetic_order": "none", "dimensions_of_bonding": 3, "is_polar": true, "nearest_neighbours_Å": {"Cu–P": 2.37, "Mg–P": 2.63}, "neighbours": {"Mg": "6 P (3 at 2.63 and 3 at 3.02 Å) and 6 Cu (3 at 2.64 and 3 at 3.01 Å) [MgP₆ octahedron, uneven bonds, angles 82 to 97°]", "Cu": "4 P (3 at 2.37 and 1 at 2.64 Å) and 6 Mg (3 at 2.64 and 3 at 3.01 Å) [CuP₄ tetrahedron, uneven bonds, angles 106 to 113°]", "P": "4 Cu (3 at 2.37 and 1 at 2.64 Å) and 6 Mg (3 at 2.63 and 3 at 3.02 Å)"}, "shortest_distances_of_other_pairs_Å": {"Mg–Mg": 3.29, "Cu–Cu": 3.96}, "lowest_mixture_of_other_formulas": [{"formula": "Mg3P2", "space_group": "Ia-3", "share_of_atoms": 0.556, "formation_energy_eV_per_atom": -0.824, "structure_is_from": "the Materials Project"}, {"formula": "Cu2P", "space_group": "Fm-3m", "share_of_atoms": 0.333, "formation_energy_eV_per_atom": -0.123, "structure_is_from": "Alexandria"}, {"formula": "Cu", "share_of_atoms": 0.111}], "energy_above_that_mixture_meV_per_atom": 35}, "notes_on_the_results": {"notes": ["Through its 6 P, Mg shares faces with 2 Mg and 3 Cu, edges with 6 Mg and 3 Cu, and corners with 12 Mg (Mg–P–Mg 131°) and 9 Cu. Through its 4 P, Cu shares faces with 3 Mg, edges with 3 Mg, and corners with 9 Mg and 12 Cu (Cu–P–Cu 106 to 113°).", "The crystal lies 48 meV per atom above another structure of this formula, one from the Materials Project in space group Pnma. That structure has a formation energy of −0.511 eV per atom and 14.7 Å³ per atom, and is listed with 12 atoms in its primitive cell. On its own mesh of k-points, that structure's gap is 0.3 eV in r²SCAN (a full calculation, which looks between those k-points, may find it up to 1 eV narrower, or closed).", "No moments survive from a start with parallel spins.", "The band gap is indirect, from Γ to a point near k = (0.5, 0, 0.38). The least direct gap lies at Γ. Here k is in the reciprocal axes of the conventional cell.", "At its size, the gap in r²SCAN is typically 20 to 40% too narrow, by our tests, and can be under half the real one."]}, "run_times": {"relaxation_and_ground_state": ["The learned potential PET-MAD, first guess at the structure, which DFT may not use (6 atoms): 11 s on 4 vCPUs (AMD EPYC).", "r²SCAN single point, 2 runs (6 atoms): 7 s (144 k-points, spin-polarised) and 9 s (600 k-points) on 4 vCPUs (Intel Xeon).", "r²SCAN relaxation (6 atoms, 320 k-points, 6 steps): 8 s on 4 vCPUs (Intel Xeon).", "r²SCAN single point with band energies, 2 runs (6 atoms, 320 k-points): 7 s (bands at 12 k-points) and 13 s (bands at 129 k-points) on 4 vCPUs (Intel Xeon).", "Together these used 3.7 vCPU-minutes."]}}